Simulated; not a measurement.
{"formula": "Ba4YBi3O12", "space_group": "Im-3m", "property": "Bader charges", "method": {"name": "r²SCAN, with Bader's analysis of the density", "program": "our DFT code", "known_error": "In our tests on over 100 crystals, our DFT code's and VASP's mean charges of an element differed by 0.01 e in the median, and by about 0.3 e at most, in perchlorates, where our DFT code's match a calculation with all the electrons."}, "notes": ["Sites are numbered by element in the order of the structure's list, and are given only where an element's atoms differ by 0.05 e or more.", "A Bader charge is not an oxidation state: in a salt it's usually smaller, and in an alloy it also counts how the atoms share the space.", "Our own script averages the atoms' charges, and gives any maximum of the density on a bond between two like atoms of a non-metal or metalloid to those atoms.", "Electrons between the atoms, as in an electride, count as an atom's unless the density has a maximum there.", "The values leave out spin–orbit coupling."], "caution": "The crystal's structure or ground state is in some doubt; see the notes after the results.", "values": {"mean_charges_e": {"Ba": 1.61, "Y": 2.2, "Bi": 2.35, "O": -1.31}, "charges_of_unlike_sites_e": {"O1": -1.28, "O2": -1.33}, "mean_basin_volumes_Å3": {"Ba": 24.3, "Y": 11.7, "Bi": 13.4, "O": 14.8}}, "structure": {"cell": {"a": 8.682}, "sites": [["Ba", "8c", 0.25, 0.25, 0.25], ["Y", "2a", 0, 0, 0], ["Bi", "6b", 0, 0.5, 0.5], ["O", "12d", 0.25, 0, 0.5], ["O", "12e", 0.2545, 0, 0]], "relaxed_in": "r²SCAN", "starting_structure": "a calculated one from the Alexandria database"}, "ground_state": {"method": "r²SCAN", "program": "our DFT code", "energy_above_hull_meV_per_atom": 48, "magnetic_order": "none"}, "notes_on_the_results": {"notes": ["The remaining notes are on the crystal's structure and ground state.", "The ground state's Fermi level lies about 1.5 eV above a gap of about 0.3 eV, with 2 electrons between them for every 20 atoms.", "By the formula's charges, its Bi has a partly filled s shell, so in the real crystal those ions may split into two valences and open a gap. In our tests BaBiO₃, SrBiO₃ and BiO₂ were metals with one Bi site, but had gaps in lower forms with two."]}, "run_times": {"this_property": ["Our DFT code, r²SCAN single point with Bader charges (20 atoms, 7×7×7 k-mesh): 23 s on 4 vCPUs (AMD EPYC)."]}}